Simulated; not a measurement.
{"formula": "Cs2MoSCl5", "space_group": "I4mm", "property": "Bader charges", "method": {"name": "r²SCAN+U+rVV10 (U = 2.7 eV on Mo), with Bader's analysis of the density", "program": "our DFT code", "known_error": "In our tests on over 100 crystals, our DFT code's and VASP's mean charges of an element differed by 0.01 e in the median, and by about 0.3 e at most, in perchlorates, where our DFT code's match a calculation with all the electrons."}, "notes": ["A Bader charge is not an oxidation state: in a salt it's usually smaller, and in an alloy it also counts how the atoms share the space.", "Our own script averages the atoms' charges, and gives any maximum of the density on a bond between two like atoms of a non-metal or metalloid to those atoms.", "The remaining notes are on the crystal's structure and ground state.", "r²SCAN+U+rVV10 can choose the wrong magnetic order, or give one to a crystal that really has none."], "caution": "The crystal's structure or ground state is in some doubt; see the notes after the results.", "values": {"mean_charges_e": {"Cs": 0.87, "Mo": 1.96, "S": -0.49, "Cl": -0.64}, "mean_basin_volumes_Å3": {"Cs": 34.7, "Mo": 12.1, "S": 30.3, "Cl": 30.0}}, "structure": {"cell": {"a": 7.353, "c": 9.721}, "sites": [["Cs", "4b", 0, 0.5, 0], ["Mo", "2a", 0, 0, 0.2266], ["S", "2a", 0, 0, 0.0054], ["Cl", "2a", 0, 0, 0.4844], ["Cl", "8c", 0.2326, 0.2326, 0.25]], "relaxed_in": "r²SCAN+U+rVV10 (U = 2.7 eV on Mo)", "starting_structure": "a calculated one from the Alexandria database"}, "ground_state": {"method": "r²SCAN+U+rVV10", "program": "our DFT code", "energy_above_hull_meV_per_atom": 121, "magnetic_order": "antiferromagnetic", "kind_of_order_is_decided_in_this_method": false}, "notes_on_the_results": {"notes": ["The remaining notes are on the crystal's structure and ground state.", "The magnetic order is undecided, since the lowest states are too close to rank with confidence.", "The gap depends on the order: in r²SCAN+U+rVV10 and on the same k-points, another state, with a net moment of 1.0 μB per formula unit, has a gap that is 0.16 eV narrower.", "The gap in r²SCAN+U+rVV10 may be too narrow, but a U on Mo or W can also open a gap in a crystal that is really a metal."]}, "run_times": {"this_property": ["Our DFT code, r²SCAN+U+rVV10 single point with Bader charges (18 atoms, 72 k-points, spin-polarised): 26 s on 16 vCPUs (AMD EPYC)."]}}